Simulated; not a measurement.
{"formula": "La6SnTe5", "space_group": "C2/m", "property": "Bader charges", "method": {"name": "r²SCAN+rVV10, with Bader's analysis of the density", "program": "our DFT code", "known_error": "In our tests on over 100 crystals, our DFT code's and VASP's mean charges of an element differed by 0.01 e in the median, and by about 0.3 e at most, in perchlorates, where our DFT code's match a calculation with all the electrons."}, "notes": ["A Bader charge is not an oxidation state: in a salt it's usually smaller, and in an alloy it also counts how the atoms share the space.", "Our own script averages the atoms' charges, and gives any maximum of the density on a bond between two like atoms of a non-metal or metalloid to those atoms.", "Electrons between the atoms, as in an electride, count as an atom's unless the density has a maximum there.", "The values leave out spin–orbit coupling."], "structure": {"cell": {"a": 7.942, "b": 13.774, "c": 7.945, "beta": 109.46}, "sites": [["La", "4i", 0.2446, 0, 0.753], ["La", "8j", 0.2453, 0.1633, 0.2458], ["Sn", "2a", 0, 0, 0], ["Te", "2d", 0, 0.5, 0.5], ["Te", "4g", 0, 0.3336, 0], ["Te", "4h", 0, 0.1688, 0.5]], "relaxed_in": "r²SCAN+rVV10", "starting_structure": "a calculated one from the Alexandria database"}, "values": {"mean_charges_e": {"La": 1.51, "Sn": -1.87, "Te": -1.44}, "mean_basin_volumes_Å3": {"La": 24.9, "Sn": 44.4, "Te": 43.2}}, "ground_state": {"method": "r²SCAN+rVV10", "program": "our DFT code", "energy_above_hull_meV_per_atom": 0, "magnetic_order": "none"}, "run_times": {"this_property": ["Our DFT code, r²SCAN+rVV10 single point with Bader charges (12 atoms, 240 k-points): 30 s on 16 vCPUs (AMD EPYC)."]}}